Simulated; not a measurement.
{"formula": "Na2LaYTe4", "space_group": "P2/m", "property": "Bader charges", "method": {"name": "r²SCAN+rVV10, with Bader's analysis of the density", "program": "our DFT code", "known_error": "In our tests on over 100 crystals, our DFT code's and VASP's mean charges of an element differed by 0.01 e in the median, and by about 0.3 e at most, in perchlorates, where our DFT code's match a calculation with all the electrons."}, "notes": ["A Bader charge is not an oxidation state: in a salt it's usually smaller, and in an alloy it also counts how the atoms share the space.", "Our own script averages the atoms' charges, and gives any maximum of the density on a bond between two like atoms of a non-metal or metalloid to those atoms.", "The values leave out spin–orbit coupling.", "The remaining notes are on the crystal's structure and ground state.", "The gap in r²SCAN+rVV10 is typically 20 to 30% too narrow, by our tests.", "With spin–orbit coupling a gap in r²SCAN+rVV10 is usually too narrow, so it needn't be nearer the real one than the gap without."], "structure": {"cell": {"a": 7.813, "b": 4.506, "c": 7.863, "beta": 109.3}, "sites": [["Na", "1a", 0, 0, 0], ["Na", "1e", 0.5, 0.5, 0], ["La", "1f", 0, 0.5, 0.5], ["Y", "1g", 0.5, 0, 0.5], ["Te", "2m", 0.258, 0, 0.7433], ["Te", "2n", 0.2638, 0.5, 0.2621]], "relaxed_in": "r²SCAN+rVV10", "starting_structure": "a calculated one from the Alexandria database"}, "values": {"mean_charges_e": {"Na": 0.86, "La": 1.74, "Y": 1.89, "Te": -1.34}, "mean_basin_volumes_Å3": {"Na": 10.2, "La": 23.2, "Y": 16.7, "Te": 50.2}}, "ground_state": {"method": "r²SCAN+rVV10", "program": "our DFT code", "energy_above_hull_meV_per_atom": 7, "magnetic_order": "none"}, "run_times": {"this_property": ["Our DFT code, r²SCAN+rVV10 single point with Bader charges (8 atoms, 128 k-points): 41 s on 4 vCPUs (Intel Xeon)."]}}